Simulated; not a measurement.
{"formula": "GdCoSi", "space_group": "P4/nmm", "property": "electric field gradients and quadrupole couplings", "method": {"name": "r²SCAN", "program": "dft", "known_error": "In our tests on 74 crystals, none a known magnet or with a U, 83 quadrupole couplings lay typically 10% from the measured ones, but small ones can be far off, and in four salts with nearly degenerate d orbitals Fe's Mössbauer splittings were mostly 1.6 to 3 times too large."}, "notes": ["The gradients are for atoms at rest. Vzz is the tensor's principal value of largest size. A coupling is the size of eQVzz/h, for the isotope's tabulated quadrupole moment Q (Stone, IAEA, INDC(NDS)-0833, 2021).", "Spin–orbit coupling is left out, which can move the gradients at and beside Gd. In our tests it moved some heavy elements' by next to nothing, and Bi's in Bi₂Se₃ by over half.", "The gradient at Gd is less sure than the known error says: in our tests on three metals, Gd's was 0.4 to 1.6 times the measured one.", "The gradients are those of the magnetic state, whose order, uneven filling of the orbitals or slight distortion can give a site a gradient or an asymmetry that the structure's symmetry forbids. Where it makes a site's atoms differ, the largest is given. An NQR line leaves out the hyperfine field of that order, which would split it.", "The remaining notes are on the crystal's structure and ground state.", "r²SCAN can choose the wrong magnetic order in a metal."], "caution": "Some of these results are doubtful; see the notes after them.", "values": {"sites": {"Gd": {"Vzz_1e21_V_per_m2": 1.93, "asymmetry": 0.0, "isotope": "155Gd", "quadrupole_coupling_size_MHz": 59.2, "highest_NQR_line_MHz": 29.6}, "Co": {"Vzz_1e21_V_per_m2": -5.06, "asymmetry": 0.0, "Vzz_axis": "along c", "isotope": "59Co", "quadrupole_coupling_size_MHz": 51.4, "highest_NQR_line_MHz": 11.0}, "Si": {"Vzz_1e21_V_per_m2": 0.52, "asymmetry": 0.0}}}, "structure": {"origin_choice": 2, "cell": {"a": 3.897, "c": 6.926}, "sites": [["Gd", "2c", 0.25, 0.25, 0.3276], ["Co", "2a", 0.75, 0.25, 0], ["Si", "2c", 0.25, 0.25, 0.8231]], "relaxed_in": "r²SCAN", "starting_structure": "a calculated one from the Materials Project"}, "ground_state": {"method": "r²SCAN", "program": "dft", "energy_above_hull_meV_per_atom": 0, "magnetic_order": "antiferromagnetic"}, "notes_on_the_results": {"notes": ["By Löwdin's projections, Co's d orbitals hold 7.97 electrons, and dxy + dx²−y² − (dxz + dyz)/2 − dz² is −0.17, with z along the axis of Vzz. These counts move charge from anions to cations, so they compare only between sites with like neighbours, and to about 0.03 electron. A positive imbalance makes Vzz more positive, but uneven p orbitals, which aren't counted, often outweigh it.", "At Gd and Si, a coarser mesh of k-points may change the gradient by up to a quarter, or by 0.04 × 10²¹ V/m² where it is small."]}, "run_times": {"this_property": ["r²SCAN single point with electric field gradients, 2 runs (12 atoms, spin-polarised): 21 s (486 k-points) and 37 s (864 k-points) on 16 vCPUs (AMD EPYC).", "r²SCAN single point (12 atoms, 484 k-points, spin-polarised): 24 s on 16 vCPUs (AMD EPYC).", "Together these used 22 vCPU-minutes."]}}